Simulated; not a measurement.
{"formula": "Sr2ZnAs2", "space_group": "Cmc2_1", "property": "Bader charges", "method": {"name": "r²SCAN+rVV10, with Bader's analysis of the density", "program": "our DFT code", "known_error": "In our tests on over 100 crystals, our DFT code's and VASP's mean charges of an element differed by 0.01 e in the median, and by about 0.3 e at most, in perchlorates, where our DFT code's match a calculation with all the electrons."}, "notes": ["Sites are numbered by element in the order of the structure's list, and are given only where an element's atoms differ by 0.05 e or more.", "A Bader charge is not an oxidation state: in a salt it's usually smaller, and in an alloy it also counts how the atoms share the space.", "Our own script averages the atoms' charges, and gives any maximum of the density on a bond between two like atoms of a non-metal or metalloid to those atoms."], "caution": "The crystal's structure or ground state is in some doubt; see the notes after the results.", "values": {"mean_charges_e": {"Sr": 1.41, "Zn": 0.35, "As": -1.58}, "charges_of_unlike_sites_e": {"As1": -1.54, "As2": -1.61}, "mean_basin_volumes_Å3": {"Sr": 20.2, "Zn": 17.3, "As": 38.2}}, "structure": {"cell": {"a": 4.323, "b": 16.443, "c": 7.539}, "sites": [["Sr", "4a", 0, 0.0326, 0], ["Sr", "4a", 0, 0.2065, 0.3288], ["Zn", "4a", 0, 0.4075, 0.1462], ["As", "4a", 0, 0.1659, 0.7259], ["As", "4a", 0, 0.4372, 0.7949]], "relaxed_in": "r²SCAN+rVV10", "starting_structure": "a calculated one from the Open Quantum Materials Database"}, "ground_state": {"method": "r²SCAN+rVV10", "program": "our DFT code", "energy_above_hull_meV_per_atom": 5, "magnetic_order": "none"}, "notes_on_the_results": {"notes": ["The remaining notes are on the crystal's structure and ground state.", "The crystal lies 5 meV per atom above another structure of this formula, one built by analogy with a form of Ba₂ZnAs₂, in space group Ibam.", "At its size, the gap in r²SCAN+rVV10 is typically 20 to 40% too narrow, by our tests, and can be under half the real one."]}, "run_times": {"this_property": ["Our DFT code, r²SCAN+rVV10 single point with Bader charges (10 atoms, 160 k-points): 37 s on 4 vCPUs (AMD EPYC)."]}}